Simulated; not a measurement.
{"formula": "Y2Ir3Ge", "space_group": "P6_3/mmc", "property": "electric field gradients and quadrupole couplings", "method": {"name": "r²SCAN", "program": "dft", "known_error": "These runs use's own PAW data, which differ from the ground state's."}, "notes": ["The gradients are for atoms at rest. Vzz is the tensor's principal value of largest size. A coupling is the size of eQVzz/h, for the isotope's tabulated quadrupole moment Q (Stone, IAEA, INDC(NDS)-0833, 2021).", "Spin–orbit coupling is left out, which can move the gradients at and beside Ir. In our tests it moved some heavy elements' by next to nothing, and Bi's in Bi₂Se₃ by over half."], "caution": "Some of these results are doubtful; see the notes after them.", "values": {"sites": {"Y": {"Vzz_1e21_V_per_m2": 1.33, "asymmetry": 0.0}, "Ir": {"Vzz_1e21_V_per_m2": -21.3, "asymmetry": 0.8, "Vzz_axis": "at right angles to c", "isotope": "191Ir", "quadrupole_coupling_size_MHz": 421, "highest_NQR_line_MHz": 232}, "Ge": {"Vzz_1e21_V_per_m2": -4.18, "asymmetry": 0.0, "isotope": "73Ge", "quadrupole_coupling_size_MHz": 19.8, "highest_NQR_line_MHz": 3.3}}}, "structure": {"cell": {"a": 5.525, "c": 8.073}, "sites": [["Y", "4f", "1/3", "2/3", 0.063], ["Ir", "6h", 0.8298, 0.6596, 0.25], ["Ge", "2a", 0, 0, 0]], "relaxed_in": "r²SCAN", "starting_structure": "a calculated one from the Alexandria database"}, "ground_state": {"method": "r²SCAN", "program": "dft", "energy_above_hull_meV_per_atom": 56, "magnetic_order": "none"}, "notes_on_the_results": {"notes": ["By Löwdin's projections in the DFT code, Ir's d orbitals hold 8.05 electrons, and dxy + dx²−y² − (dxz + dyz)/2 − dz² is +0.17, with z along the axis of Vzz. These counts move charge from anions to cations, so they compare only between sites with like neighbours, and to about 0.03 electron. A positive imbalance makes Vzz more positive, but uneven p orbitals, which aren't counted, often outweigh it.", "The gradient at Ir is less sure than the known error says.", "At Y and Ge, a coarser mesh of k-points may change the gradient by up to a quarter, or by 0.04 × 10²¹ V/m² where it is small."]}, "run_times": {"this_property": ["r²SCAN single point with electric field gradients (12 atoms, 1,152 k-points): 2.0 min on 4 vCPUs (Intel Xeon).", "r²SCAN single point with electric field gradients on a coarser k-mesh as a check (12 atoms, 486 k-points): 29 s on 4 vCPUs (Intel Xeon).", "r²SCAN single point (12 atoms, 486 k-points): 25 s on 4 vCPUs (AMD EPYC).", "Together these used 12 vCPU-minutes."]}}